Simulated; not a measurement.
{"material": "amorphous Y₅₃Lu₂₇Hf₂₀ oxide", "nominal_atomic_percent": {"Hf": 7.69, "Lu": 10.38, "O": 61.54, "Y": 20.38}, "how_its_cells_were_made": "The learned potential PET-MAD-S 1.6 cooled 6 melts of about 100 atoms (starting temperature 4200 to 4500 K) at 93 to 290 K/ps, with its pressure corrected to DFT's, to 45% of their starting temperature, and then to 300 K in a few ps. VASP, in r²SCAN+rVV10 without spin, then relaxed each glass's atoms and volume at 0 K. Springs kept the hot anions from pairing. So fast a quench leaves more disorder than a real glass has, and the composition may really crystallise or unmix.", "cell": "Number 5 of 6. One cell's values scatter about the glass's.", "atoms_in_the_cell": {"Hf": 7, "Lu": 11, "O": 62, "Y": 21}, "structure": {"method": "A learned potential's quench, last relaxed in r²SCAN+rVV10 by our DFT code.", "cubic_cell_side_angstrom": 11.128, "positions_angstrom": {"Hf": [[3.4, 9.54, 1.79], [10.74, 6.77, 8.91], [1.87, 3.9, 10.49], [1.78, 9.73, 5.33], [6.9, 8.93, 3.63], [4.42, 1.4, 10.4], [9.31, 7.04, 1.16]], "Lu": [[9.34, 1.99, 1.09], [1.54, 1.16, 1.28], [10.15, 9.36, 6.61], [9.82, 10.39, 3.5], [2.52, 9.88, 9.67], [8.03, 1.12, 9.08], [2.85, 1.44, 4.4], [2.2, 6.92, 0.11], [10.11, 3.76, 9.49], [0.65, 7.91, 2.81], [5.67, 8.81, 9.26]], "O": [[5.91, 4.9, 1.95], [1.07, 3.1, 8.73], [0.38, 5.33, 10.08], [7.53, 7.37, 2.39], [8.81, 0.11, 10.87], [0.18, 2.98, 0.34], [5.19, 7.16, 7.89], [7.17, 3.41, 4.63], [2.86, 0.17, 2.63], [3.23, 1.14, 8.93], [6.07, 10.51, 4.87], [6.89, 9.11, 7.37], [1.28, 6.1, 3.89], [9.69, 7.55, 7.32], [9.89, 6.24, 3.15], [2.91, 8.03, 5.97], [9.35, 10.91, 7.82], [0.96, 10.06, 7.2], [10.67, 0.46, 1.8], [3.84, 4.79, 4.07], [9.57, 2.37, 7.96], [8.55, 9.23, 4.94], [3.44, 10.82, 5.62], [3.03, 5.4, 9.7], [0.24, 6.64, 1.17], [3.08, 2.52, 0.39], [2.25, 4.89, 1.12], [1.13, 1.86, 6.12], [2.46, 8.88, 3.54], [6.69, 1.44, 7.26], [7.79, 10.6, 2.69], [1.58, 9.08, 0.86], [3.95, 8.29, 10.57], [4.73, 2.25, 3.63], [3.59, 5.06, 6.95], [3.6, 10.92, 0.21], [8.69, 5.17, 0.93], [1.35, 7.94, 9.32], [0.84, 6.02, 7.28], [9.8, 7.84, 10.42], [1.51, 2.64, 3.06], [9.18, 5.32, 8.41], [5.59, 7.67, 4.58], [5.39, 3.11, 9.95], [7.06, 1.93, 1.46], [0.59, 11.1, 4.4], [0.05, 8.52, 4.87], [4.07, 9.8, 8.14], [10.65, 4.04, 5.59], [6.57, 4.67, 7.19], [0.82, 0.1, 10.12], [6.04, 0.21, 9.86], [6.94, 8.62, 10.96], [8.39, 5.79, 5.47], [9.99, 8.87, 1.98], [8.49, 2.78, 10.38], [6.16, 5.88, 10.37], [5.45, 9.35, 2.12], [8.9, 0.98, 4.74], [3.58, 7.27, 1.87], [9.62, 3.29, 2.83], [3.71, 2.47, 6.22]], "Y": [[0.31, 4.67, 2.3], [6.79, 1.47, 3.56], [3.41, 6.85, 4.08], [4.52, 0.8, 7.25], [0.34, 1.01, 8.02], [7.55, 6.74, 7.23], [8.0, 5.06, 3.28], [1.69, 3.89, 6.74], [10.6, 6.26, 5.37], [6.92, 4.05, 0.18], [5.05, 4.98, 8.76], [7.7, 10.94, 6.25], [5.69, 7.14, 0.98], [8.45, 3.69, 6.49], [5.11, 3.93, 5.52], [3.97, 3.83, 2.22], [4.93, 8.97, 6.2], [10.8, 2.14, 4.43], [2.8, 6.93, 7.84], [6.91, 10.57, 0.69], [10.54, 9.9, 0.03]]}}, "density": {"method": "The volume that VASP's r²SCAN+rVV10 gave after the learned potential's quench.", "known_error": "It was 4% from the measured density (root mean square) in 45 oxide glasses and dense films.", "g_per_cm3": 7.27}, "thermal_conductivity": {"method": "Calculated by the harmonic theory of Allen and Feldman, in r²SCAN+rVV10 without spin, by our plane-wave PAW DFT code. That relaxed the cell's atoms again at its volume, to 0.003 eV/Å, and found its force constants by perturbation theory, at 500 eV and Γ. They were interpolated to 4×4×4 wavevectors, with the long-ranged forces of the Born charges. A mode's diffusivity sums its couplings to the others by the heat flux, and we gave that sum's delta function a Gaussian's standard deviation of 0.99 meV, which is four spacings of the lower half of the modes. The modes have Bose–Einstein statistics, and the structure is frozen at every temperature. Anharmonicity, the long free paths of sound waves, any electrons' heat and a film's interfaces are left out.", "known_error": "It usually reads low, and it failed its check on films. For about 55 bulk oxide glasses at room temperature, it gave a median 0.8 of the measured value, and 0.65 to 1.1 for eight in ten. About a quarter of those were measured as diffusivities, which we multiplied by our own heat capacities. For 19 oxide and nitride films the median was 0.8 too, but that range was 0.5 to 1.6, and it predicted the changes between one laboratory's films no better than assuming none. In–Zn and In–Ga–Zn oxides read 0.45 to 0.75, and no oxide of Hf or Zr could be checked. Other temperatures are nearly unchecked, and the cold values can be much lower still, as Si₃N₄'s was at 100 K.", "at_300_k_w_per_m_k": 0.831, "along_x_y_and_z_at_300_k_w_per_m_k": [0.809, 0.839, 0.846], "by_temperature_w_per_m_k": {"100 K": 0.439, "150 K": 0.598, "200 K": 0.708, "250 K": 0.782, "300 K": 0.831, "400 K": 0.89, "500 K": 0.922, "600 K": 0.94}}, "dielectric_response": {"method": "Perturbation theory in r²SCAN+rVV10 by our DFT code, on a shifted 2×2×2 mesh, with the ions' part from the harmonic modes at Γ. One soft mode can dominate that part in a cell.", "known_error": "These weren't themselves checked against measurements. In 356 oxide cells both constants were a median 2% above those of a method in VASP, whose static constant erred by about 25% against measured oxides. That one was 1.6 to 1.8 times too high for five of nine films with much La or Zr, and only 0.4 to 0.6 of the four highest measured constants, those of Nb₂O₅, SrTa₂O₆, LaLuO₃ and a bismuth borate.", "electronic_dielectric_constant": 4.1, "static_dielectric_constant": 21.9, "mean_born_charges_e": {"Hf": 4.95, "Lu": 3.59, "O": -2.47, "Y": 3.77}}, "notes_on_the_results": {"remarks": ["1 of the 6 melts showed Bragg peaks at first, and ended amorphous only when cooled again, faster."]}, "run_times": ["r²SCAN+rVV10 relaxation, perturbation theory with a field and Allen–Feldman sums in our DFT code (101 atoms): 852 s on 16 vCPUs (AMD EPYC)."]}